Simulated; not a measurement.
{"formula": "SrLaTe2", "space_group": "R-3m", "property": "relaxed structure and formation energy", "method": {"name": "r²SCAN+rVV10", "program": "dft"}, "notes": ["A learned potential took the relaxation's first steps, and DFT finished it. No distortion of lower symmetry was looked for, except any that an order of spins or orbitals brings, so the crystal may be unstable against one.", "The values with spin–orbit coupling rest on a further run, with no atom moved. All the others leave it out.", "The hull is built from a list of measured and predicted phases of these elements, in the same method. Most of those were relaxed by a learned potential and then loosely by DFT, which in a few left the potential's cell as it was.", "The states at the Fermi level are averaged over about 0.1 eV.", "The formation energy is relative to fcc Sr (ferromagnetic in r²SCAN+rVV10, unlike the real metal; the moments lower that metal by about 8 meV per Sr atom), double hcp La and trigonal Te."], "values": {"formation_energy_eV_per_atom": -1.9, "energy_above_hull_meV_per_atom": 41, "cohesive_energy_eV_per_atom": 4.7, "band_gap_eV": 0.0, "states_at_fermi_level_per_eV_per_atom": 0.49, "unenhanced_sommerfeld_coefficient_mJ_per_K2_per_mol_of_atoms": 1.17, "density_g_per_cm3": 5.71, "volume_Å3_per_atom": 35.01, "magnetic_order": "none", "formation_energy_with_spin_orbit_eV_per_atom": -1.893, "band_gap_with_spin_orbit_eV": 0.0, "states_at_fermi_level_with_spin_orbit_per_eV_per_atom": 0.5, "dimensions_of_bonding": 3, "is_polar": false, "nearest_neighbours_Å": {"La–Te": 3.26, "Sr–Te": 3.29}, "neighbours": {"Sr": "6 Te at 3.29 Å [SrTe₆ octahedron]", "La": "6 Te at 3.26 Å [LaTe₆ octahedron]", "Te": "3 La at 3.26 Å and 3 Sr at 3.29 Å"}, "lowest_mixture_of_other_formulas": [{"formula": "LaTe", "space_group": "Fm-3m", "share_of_atoms": 0.5, "formation_energy_eV_per_atom": -1.842, "structure_is_from": "the Materials Project"}, {"formula": "SrTe", "space_group": "Fm-3m", "share_of_atoms": 0.5, "formation_energy_eV_per_atom": -2.04, "structure_is_from": "the Materials Project"}], "energy_above_that_mixture_meV_per_atom": 41}, "structure": {"cell": {"a": 4.593, "c": 22.996}, "sites": [["Sr", "3a", 0, 0, 0], ["La", "3b", 0, 0, 0.5], ["Te", "6c", 0, 0, 0.2489]], "relaxed_in": "r²SCAN+rVV10", "before_relaxation": {"source": "a calculated one from the Alexandria database", "space_group": "R-3m", "cell": {"a": 4.614, "c": 23.153}, "sites": [["Sr", "3a", 0, 0, 0], ["La", "3b", 0, 0, 0.5], ["Te", "6c", 0, 0, 0.2484]]}}, "notes_on_the_results": {"notes": ["Through its 6 Te, Sr shares edges with 6 Sr and 6 La, and corners with 6 La. Through its 6 Te, La shares edges with 6 Sr and 6 La, and corners with 6 Sr.", "Another structure of this formula, one from Alexandria in space group P-3m1, lies 29 meV per atom below the crystal. That structure has a formation energy of −1.929 eV per atom and 35.2 Å³ per atom, and is listed with 12 atoms in its primitive cell. On its own mesh of k-points, that structure's gap is zero in r²SCAN+rVV10.", "No lower state came from starting with parallel or opposed spins."], "on_the_method": {"known_error": "On compounds with a large volume per atom in our tests, it missed measured formation enthalpies by 0.06 eV per atom and volumes by 1.7% on average. Its competing phases and elements may have used any of our builds. Put on one zero, their energies agreed within 0.13 meV per atom in nine of ten, but about one magnetic run in fifty ended in another state."}}, "run_times": {"relaxation_and_ground_state": ["The learned potential PET-MAD, first guess at the structure, which DFT may not use (4 atoms): 11 s on 4 vCPUs (AMD EPYC).", "r²SCAN+rVV10 single point, 6 runs: from 9 s (4 atoms, 64 k-points, spin-polarised) to 22 s (4 atoms, 256 k-points, spin-polarised, light settings) on 4 vCPUs (Intel Xeon), summing to 93 s.", "r²SCAN+rVV10 single point, 2 runs (8 atoms, 128 k-points, spin-polarised, light settings): 10 to 12 s each on 16 vCPUs (Intel Xeon).", "r²SCAN+rVV10 relaxation (4 atoms, 256 k-points, 4 steps): 16 s on 4 vCPUs (Intel Xeon).", "r²SCAN+rVV10 relaxation (4 atoms, 1,728 k-points, 5 steps): 26 s on 16 vCPUs (Intel Xeon).", "r²SCAN+rVV10 single point with band energies (4 atoms, 392 k-points, bands at 154 k-points): 26 s on 4 vCPUs (Intel Xeon).", "r²SCAN+rVV10 single point with density of states (4 atoms, 1,323 k-points): 13 s on 16 vCPUs (Intel Xeon).", "r²SCAN+rVV10+SOC single point with density of states (4 atoms, 1,323 k-points): 25 s on 16 vCPUs (Intel Xeon).", "Together these used 33 vCPU-minutes."]}}